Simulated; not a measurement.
{"formula": "RhPSe", "space_group": "Pbca", "property": "refractive index and optical absorption", "method": {"name": "r²SCAN by independent particles, moved to HSE06's gap, without excitons, local fields, phonons or spin–orbit coupling", "program": "dft", "known_error": "In our tests on 54 crystals with direct gaps over 1.2 eV, it missed the refractive index measured below the gap by 3% on average, while Abbe numbers were about a quarter too high, and absorption near the edge was often only half the measured."}, "notes": ["The onsets share the error of HSE06's gap. In our tests on 13 compounds of Ru, Rh or Os without moments, to which it gave under 2.3 eV, HSE06's gap was always wider than the measured one, by 0.35 eV on average.", "Coordinates of k are in the reciprocal axes of the conventional cell."], "caution": "Some of these results are doubtful; see the notes after them.", "values": {"refractive_index_at_long_wavelengths": 3.93, "electronic_permittivity": 15.5, "refractive_index_at_589_nm": 5.32, "refractive_index_at_589_nm_by_polarisation": {"along a": 5.15, "along b": 5.36, "along c": 5.45}, "birefringence_at_long_wavelengths": 0.035, "birefringence_at_589_nm": 0.3, "abbe_number": null, "onset_of_direct_absorption_at_1_per_μm_eV": 1.92, "onset_above_band_gap_eV": 0.39, "onset_of_direct_absorption_at_10_per_μm_eV": 2.05, "direct_absorption_at_589_nm_per_μm": 14, "efficiency_of_an_ideal_solar_cell_0.5_μm_thick_by_direct_absorption_percent": 19.2}, "structure": {"cell": {"a": 5.832, "b": 5.898, "c": 11.746}, "sites": [["Rh", "8c", 0.0169, 0.1825, 0.1183], ["P", "8c", 0.1191, 0.6839, 0.5667], ["Se", "8c", 0.1152, 0.0812, 0.3255]], "relaxed_in": "r²SCAN", "starting_structure": "a guess, made by putting other elements into another crystal's structure, and relaxing or resizing it with learned potentials"}, "ground_state": {"method": "r²SCAN", "program": "dft", "energy_above_hull_meV_per_atom": 5, "magnetic_order": "none"}, "notes_on_the_results": {"notes": ["Every transition is moved up by 0.47 eV, which makes the least direct gap 1.84 eV, as in HSE06. The band gap in HSE06 is 1.53 eV, and without phonons nothing is absorbed between the two.", "The transition across r²SCAN's least direct gap, at a point near k = (0.4, 0.4, 0), is weak: its Kane energy 2|p|²/m is 0.51 eV, as a mean over polarisations (0.18 along a, 1.4 along b and 0.00 along c). The first transition at that point whose mean Kane energy is 1 eV or more lies 0.24 eV higher.", "Some polarisation reaches 1 per μm at 1.86 eV, and at 1.97 eV all of them do, a spread of 0.11 eV. By axis, it is first reached at 1.97 eV along a, 1.86 eV along b and 1.94 eV along c.", "Up to 9 eV, the mean ε₂, smoothed by 0.1 eV, has a peak of 22 at 3.6 eV.", "Light of 589 nm lies above the direct gap, so the index there is the real part of a complex one, which we haven't tested and which can change fast with the wavelength. The mean index rises by 0.2606 from 656 to 486 nm, for an Abbe number of 16.6, which doesn't count, since the crystal absorbs at or near those wavelengths.", "Sunlight (AM1.5G) offers 28.0 mA/cm² above the band gap of 1.53 eV, of which a film 500 nm thick on a mirror, with no reflection at its front, absorbs 17.1 by direct transitions. With only the radiative loss of a perfect absorber with that gap, a film's efficiency would be 19.2%. With so indirect a gap a real film also absorbs with a phonon's help, as silicon does, and could be far more efficient.", "The remaining notes are on the crystal's structure and ground state.", "The crystal lies 5 meV per atom above another structure of this formula, one from Alexandria in space group Pca2_1.", "At its size, the gap in r²SCAN is typically 20 to 40% too narrow, by our tests, and can be under half the real one."]}, "run_times": {"this_property": ["HSE06 single point with band energies (24 atoms, 75 k-points, bands at 9 k-points): 1.8 min on 32 vCPUs (Intel Xeon).", "r²SCAN single point with independent-particle optics (24 atoms, 48 k-points, 24-point k-mesh for the optics, 274 bands, k·p interpolation between the k-points): 4.8 min on 4 vCPUs (Intel Xeon).", "r²SCAN single point with independent-particle optics (24 atoms, 48 k-points, 1 k-point for the optics, 73 empty bands): 88 s on 4 vCPUs (Intel Xeon).", "Together these used 82 vCPU-minutes."]}}